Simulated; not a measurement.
{"material": "amorphous Al₇₂Sr₁₇Si₁₁ oxynitride with 23% N", "family": "silicate glasses and oxynitrides", "design": {"base": "Al", "second": "Si", "second_percent": 11, "third": "Sr", "third_percent": 17, "fourth": null, "fourth_percent": 0, "nitrogen": 23}, "nominal_atomic_percent": {"Al": 31.06, "N": 13.08, "O": 43.79, "Si": 4.74, "Sr": 7.33}, "method": "One cell of this glass, which learned potentials quenched from the melt and DFT then relaxed. One cell's values scatter about the glass's. Springs kept the hot anions from pairing. So fast a quench leaves more disorder than a real glass has, and the composition may really crystallise or unmix. VASP then calculated the cells in r²SCAN+rVV10 at one k-point, without spin. A cell counts as relaxed if no force is over 0.15 eV/Å. A learned potential proposes how the ions follow a strain or a field, and directions in which it slides are pinned. That can leave one cell's modulus a fifth too high. The moduli are Voigt's averages, an upper bound. Neighbours are counted within 1.32 times the cation's usual distance to its three nearest anions, and their means are over the cations. The mean bond length averages each kind of bond's median. The formation energy is from the elements' crystals and molecules, whose runs had their own cutoff and k-meshes, with no correction. The electrons' responses are plain r²SCAN's. The spectrum is of independent electrons on a finer mesh, with the empty bands raised by HSE06's shift. Tauc's line is fitted where α is 30,000 to 200,000 per cm, and no gap is given where it ends well below the cells' lowest transitions. The index is at 633 nm, from ε∞ in a finite field, with that spectrum's dispersion.", "check_against_measurements": {"summary": "Against measurements on dense films and bulk glasses of oxides and oxynitrides, this method's mean error, and its root-mean-square error in a change, were: density 1% low and 5% (45 cases); Young's modulus 18% low and 21% (29 cases); index 1% high and 3% (34 cases); dielectric constant κ 3% low and 37% (76 cases); Tauc gap 13% low and 23% (31 cases, and 1 with no value). Over amorphous materials of all sorts, they were 1% high and 2% for 50 bond lengths, and 1% high and 13% for 53 coordination numbers. No formation energy or thermal conductivity was compared.", "properties": {"density": {"bar": "met", "least_change_taken_as_resolved": "12%"}, "Young's modulus": {"bar": "missed, with an error in a change of 21% (23% among films), against a bar of 11% and 64% for predicting no change", "least_change_taken_as_resolved": "26%"}, "refractive index": {"bar": "missed, with an error in a change of 4.1% among films, against a bar of 3.5% and 19% for predicting no change", "least_change_taken_as_resolved": "7%"}, "dielectric constant κ": {"bar": "missed, with an error in a change of 37% (45% among films), against a bar of 15% and 90% for predicting no change", "least_change_taken_as_resolved": "57%"}, "Tauc gap": {"bar": "missed, with an error in a change of 23%, against a bar of 9% and 39% for predicting no change", "least_change_taken_as_resolved": "26%"}, "mean bond length": {"bar": "missed, with an error in a change of 2.7% among films, against a bar of 2% and 22% for predicting no change", "least_change_taken_as_resolved": "4%"}, "mean coordination number": {"bar": "missed, with an error in a change of 13% (15% among films), against a bar of 10% and 69% for predicting no change", "least_change_taken_as_resolved": "17%"}}}, "atoms_in_the_cell": {"Al": 31, "N": 13, "O": 43, "Si": 4, "Sr": 8}, "density_g_per_cm3": 3.242, "youngs_modulus_gpa": 123.415, "mean_coordination": 4.628, "mean_bond_length_angstrom": 2.029, "formation_energy_ev_per_atom": -2.768, "static_dielectric_constant": 8.186, "refractive_index": 1.736, "tauc_gap_ev": 4.731, "bulk_modulus_gpa": 85.43, "shear_modulus_gpa": 49.004, "electronic_dielectric_constant": 2.948, "hse06_gap_between_levels_at_gamma_ev": 3.772, "failures": [], "structure_from_the_learned_potential": {"cubic_cell_side_angstrom": 10.906, "positions_angstrom": {"Al": [[7.049, 10.279, 9.77], [7.405, 0.043, 1.58], [1.109, 9.946, 4.535], [3.866, 6.317, 9.507], [5.354, 0.177, 7.653], [2.363, 8.504, 0.541], [0.634, 4.509, 6.308], [0.998, 10.507, 9.616], [7.011, 3.782, 4.232], [6.094, 2.09, 9.827], [5.435, 8.687, 2.228], [5.558, 6.438, 4.726], [2.48, 0.847, 6.886], [9.339, 0.152, 4.108], [9.719, 5.488, 8.772], [8.387, 5.687, 6.31], [9.375, 8.481, 8.842], [6.494, 4.885, 8.798], [6.384, 2.991, 6.634], [10.674, 10.52, 7.131], [2.479, 5.681, 1.22], [9.091, 2.467, 2.584], [3.39, 7.685, 3.561], [10.599, 9.986, 1.511], [0.119, 4.017, 0.256], [3.579, 3.944, 7.503], [8.084, 8.132, 0.74], [3.734, 9.36, 8.787], [2.731, 5.08, 4.443], [9.395, 2.475, 5.89], [3.241, 3.439, 10.515]], "N": [[0.088, 9.168, 5.927], [0.688, 5.608, 0.831], [9.239, 0.606, 6.275], [10.285, 7.046, 9.517], [2.547, 9.708, 10.078], [7.008, 0.839, 10.891], [0.018, 10.6, 3.222], [5.406, 9.973, 9.144], [0.23, 0.371, 0.178], [8.026, 3.819, 5.933], [0.569, 8.373, 1.008], [8.578, 8.826, 7.151], [10.555, 2.712, 1.494]], "O": [[3.405, 2.278, 7.09], [5.177, 7.917, 3.765], [6.901, 3.633, 9.933], [3.683, 7.629, 8.303], [0.926, 5.124, 4.659], [8.723, 9.686, 1.316], [10.499, 9.805, 8.798], [9.299, 6.934, 5.241], [2.063, 0.446, 5.214], [3.193, 3.473, 4.142], [1.538, 2.86, 10.696], [5.407, 4.277, 7.45], [7.836, 3.646, 2.675], [1.127, 0.501, 7.959], [3.671, 4.445, 0.946], [9.234, 6.878, 1.1], [6.508, 7.699, 1.302], [9.672, 2.133, 4.204], [8.632, 9.449, 4.516], [6.752, 6.475, 5.97], [3.302, 4.621, 9.161], [2.653, 6.207, 2.877], [3.625, 8.719, 1.89], [3.778, 6.408, 5.086], [2.298, 1.412, 1.845], [7.92, 8.671, 9.926], [6.007, 2.501, 4.999], [6.079, 1.794, 7.983], [8.04, 0.092, 8.514], [4.401, 2.2, 10.236], [10.014, 4.074, 9.74], [8.267, 0.889, 2.786], [2.149, 8.55, 4.347], [3.038, 6.915, 0.036], [10.278, 5.447, 7.1], [0.116, 2.876, 6.375], [5.858, 10.37, 2.212], [2.317, 4.878, 6.728], [5.602, 6.123, 9.634], [5.989, 5.113, 3.715], [3.674, 10.48, 7.315], [7.985, 5.674, 8.184], [6.475, 10.498, 6.429]], "Si": [[0.969, 1.68, 0.951], [9.381, 8.528, 5.637], [10.713, 6.995, 0.269], [8.02, 10.488, 6.953]], "Sr": [[1.887, 7.397, 6.597], [10.807, 6.758, 3.227], [4.128, 0.209, 0.563], [4.218, 1.421, 4.024], [6.237, 5.1, 1.273], [6.299, 7.822, 7.846], [1.098, 2.359, 3.908], [9.276, 1.748, 9.853]]}}, "structure_relaxed_by_dft": {"cubic_cell_side_angstrom": 10.888, "positions_angstrom": {"Al": [[7.039, 10.262, 9.762], [7.394, 0.044, 1.59], [1.107, 9.923, 4.524], [3.858, 6.31, 9.495], [5.339, 0.178, 7.635], [2.356, 8.493, 0.548], [0.634, 4.499, 6.297], [0.993, 10.492, 9.6], [6.994, 3.772, 4.215], [6.087, 2.089, 9.806], [5.425, 8.681, 2.236], [5.549, 6.426, 4.727], [2.481, 0.848, 6.872], [9.317, 0.154, 4.117], [9.699, 5.483, 8.761], [8.377, 5.67, 6.302], [9.357, 8.466, 8.825], [6.484, 4.883, 8.78], [6.358, 2.982, 6.613], [10.658, 10.509, 7.116], [2.487, 5.672, 1.215], [9.076, 2.463, 2.581], [3.389, 7.666, 3.559], [10.577, 9.973, 1.514], [0.115, 4.011, 0.267], [3.576, 3.944, 7.486], [8.069, 8.116, 0.738], [3.726, 9.346, 8.77], [2.729, 5.067, 4.425], [9.377, 2.47, 5.889], [3.234, 3.433, 10.49]], "N": [[0.084, 9.147, 5.918], [0.696, 5.602, 0.831], [9.219, 0.598, 6.249], [10.289, 7.041, 9.492], [2.539, 9.691, 10.063], [6.998, 0.843, 10.879], [0.006, 10.574, 3.226], [5.396, 9.962, 9.13], [0.221, 0.369, 0.179], [8.002, 3.801, 5.933], [0.566, 8.36, 1.02], [8.559, 8.806, 7.138], [10.548, 2.702, 1.504]], "O": [[3.414, 2.274, 7.079], [5.174, 7.903, 3.769], [6.9, 3.627, 9.907], [3.684, 7.617, 8.284], [0.924, 5.11, 4.644], [8.706, 9.67, 1.316], [10.465, 9.805, 8.786], [9.289, 6.911, 5.23], [2.061, 0.434, 5.205], [3.193, 3.459, 4.135], [1.536, 2.859, 10.68], [5.395, 4.279, 7.432], [7.812, 3.634, 2.654], [1.132, 0.501, 7.948], [3.684, 4.443, 0.932], [9.216, 6.859, 1.091], [6.487, 7.695, 1.295], [9.659, 2.151, 4.202], [8.61, 9.425, 4.507], [6.751, 6.462, 5.96], [3.293, 4.62, 9.141], [2.659, 6.187, 2.873], [3.617, 8.701, 1.897], [3.769, 6.396, 5.081], [2.303, 1.397, 1.84], [7.906, 8.658, 9.909], [5.986, 2.495, 4.977], [6.069, 1.795, 7.964], [8.013, 0.091, 8.496], [4.392, 2.191, 10.211], [9.98, 4.074, 9.74], [8.247, 0.892, 2.799], [2.13, 8.52, 4.329], [3.029, 6.91, 0.034], [10.253, 5.423, 7.087], [0.123, 2.862, 6.368], [5.842, 10.365, 2.221], [2.31, 4.877, 6.72], [5.593, 6.116, 9.621], [5.976, 5.108, 3.704], [3.664, 10.454, 7.298], [7.971, 5.679, 8.176], [6.452, 10.471, 6.408]], "Si": [[0.967, 1.672, 0.948], [9.361, 8.505, 5.629], [10.701, 6.984, 0.268], [7.998, 10.464, 6.934]], "Sr": [[1.887, 7.383, 6.591], [10.809, 6.787, 3.23], [4.126, 0.201, 0.561], [4.212, 1.392, 3.992], [6.238, 5.108, 1.262], [6.281, 7.808, 7.833], [1.105, 2.349, 3.901], [9.269, 1.751, 9.802]]}}, "run_times": ["melt and quench on the learned potential PET-MAD-S 1.6 (with VASP's single points, to correct its pressure), 6 runs (99 to 100 atoms): 2,549 to 2,767 s each on 4 vCPUs (Intel Xeon).", "r²SCAN+rVV10 relaxation in VASP, 6 runs (99 to 100 atoms): 208 to 716 s each on 16 vCPUs (AMD EPYC, Intel Xeon).", "r²SCAN response to a field in VASP, 4 runs (99 to 100 atoms): 747 to 1,230 s each on 16 vCPUs (AMD EPYC, Intel Xeon).", "r²SCAN+rVV10 force constants in VASP, 4 runs (99 to 100 atoms): 644 to 1,065 s each on 16 vCPUs (AMD EPYC, Intel Xeon).", "r²SCAN+rVV10 elastic constants in VASP, 6 runs (99 to 100 atoms): 585 to 1,150 s each on 16 vCPUs (AMD EPYC, Intel Xeon).", "HSE06 levels in VASP, 4 runs (99 to 100 atoms): 82 to 173 s each on 16 vCPUs (AMD EPYC, Intel Xeon).", "r²SCAN optical spectrum in VASP, 4 runs (99 to 100 atoms): 293 to 633 s each on 16 vCPUs (AMD EPYC, Intel Xeon)."]}